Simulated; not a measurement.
{"formula": "Ti3ON", "space_group": "R3c", "property": "Bader charges", "method": {"name": "r²SCAN, with Bader's analysis of the density", "program": "our DFT code", "known_error": "In our tests on over 100 crystals, our DFT code's and VASP's mean charges of an element differed by 0.01 e in the median, and by about 0.3 e at most, in perchlorates, where our DFT code's match a calculation with all the electrons."}, "notes": ["A Bader charge is not an oxidation state: in a salt it's usually smaller, and in an alloy it also counts how the atoms share the space.", "Our own script averages the atoms' charges, and gives any maximum of the density on a bond between two like atoms of a non-metal or metalloid to those atoms.", "Electrons between the atoms, as in an electride, count as an atom's unless the density has a maximum there."], "values": {"mean_charges_e": {"Ti": 1.13, "O": -1.47, "N": -1.93}, "mean_basin_volumes_Å3": {"Ti": 11.5, "O": 9.7, "N": 11.4}}, "structure": {"cell": {"a": 5.161, "c": 14.45}, "sites": [["Ti", "18b", 0.0033, 0.3291, 0], ["O", "6a", 0, 0, 0.0903], ["N", "6a", 0, 0, 0.4115]], "relaxed_in": "r²SCAN", "starting_structure": "a calculated one from the Alexandria database"}, "ground_state": {"method": "r²SCAN", "program": "our DFT code", "energy_above_hull_meV_per_atom": 51, "magnetic_order": "none"}, "run_times": {"this_property": ["Our DFT code, r²SCAN single point with Bader charges (10 atoms, 800 k-points): 26 s on 4 vCPUs (AMD EPYC)."]}}